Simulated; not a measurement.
{"series": "Ions by the loss of X from CrO2X, in the gas", "what_changes": "the ligand X", "about": "These values are gathered from the members' own records, and the series may have further members that aren't given here. A pair of members is compared in the methods that have both. The methods disagree on it if two put it in opposite orders, each by more than any stated margin, and it's otherwise too close to tell if one is within that margin. Signs are counted likewise. A percentage is null where the mean size is within the margin. Agreement between methods doesn't show that they're right.", "quantities": [{"quantity": "the threshold at 0 K of dissociative attachment, with the electron on what is lost, in eV", "methods_and_checks": ["A threshold is the least energy that an electron has to bring for the parts at rest, with no barrier or resonance calculated, and a negative one means that the step gives out energy. Single points in PySCF, in a triple-zeta basis with diffuse functions (quadruple zeta for CCSD(T)), on ωB97X-D3(BJ) structures, with a shared spin–orbit shift and, unless the value is vertical, zero-point energy. A member may never have been made. Each ion has the lowest form that any start reached. Other isomers weren't searched for, and may lie lower. Thresholds of attachment aren't checked against measurements."], "members": [{"member": "e⁻ + CrO2F → CrO2 + F⁻ (X = F)", "note": "The double hybrid lies 1.47 eV outside the other functionals' range for this value. Either side may be wrong, as where one determinant describes a species badly. In the reference determinant of CCSD(T), CrO2F is a mixture of spins (⟨S²⟩ is 1.22, against 0.75 for a pure doublet), which makes CCSD(T) and B2GP-PLYP-D3(BJ) less sure. Its own record has more doubts.", "ωB97M-V": 1.45, "PBE0-D3(BJ)": 1.52, "r²SCAN-D4": 2.09, "B2GP-PLYP-D3(BJ)": -0.02, "CCSD(T)": 1.69}, {"member": "e⁻ + CrO2Cl → CrO2 + Cl⁻ (X = Cl)", "note": "The double hybrid lies 1.32 eV outside the other functionals' range for this value. Either side may be wrong, as where one determinant describes a species badly. In the reference determinant of CCSD(T), CrO2Cl is a mixture of spins (⟨S²⟩ is 1.23, against 0.75 for a pure doublet), which makes CCSD(T) and B2GP-PLYP-D3(BJ) less sure. Its own record has more doubts.", "ωB97M-V": -0.12, "PBE0-D3(BJ)": 0.01, "r²SCAN-D4": 0.51, "B2GP-PLYP-D3(BJ)": -1.43, "CCSD(T)": 0.17}, {"member": "e⁻ + CrO2Br → CrO2 + Br⁻ (X = Br)", "note": "In the reference determinant of CCSD(T), CrO2Br is a mixture of spins (⟨S²⟩ is 1.23, against 0.75 for a pure doublet), which makes CCSD(T) and B2GP-PLYP-D3(BJ) less sure. In the reference determinant of B2GP-PLYP-D3(BJ), CrO2 is a mixture of spins (⟨S²⟩ is 2.19, against 2.00 for a pure triplet), which makes B2GP-PLYP-D3(BJ) less sure.", "ωB97M-V": -0.47, "PBE0-D3(BJ)": -0.33, "r²SCAN-D4": 0.17, "B2GP-PLYP-D3(BJ)": 0.28, "CCSD(T)": -0.19}, {"member": "e⁻ + CrO2(OH) → CrO2 + OH⁻ (X = OH, hydroxo)", "note": "The double hybrid lies 1.20 eV outside the other functionals' range for this value. Either side may be wrong, as where one determinant describes a species badly. In the reference determinant of CCSD(T), CrO2(OH) is a mixture of spins (⟨S²⟩ is 1.05, against 0.75 for a pure doublet), which makes CCSD(T) and B2GP-PLYP-D3(BJ) less sure. Its own record has more doubts.", "ωB97M-V": 2.14, "PBE0-D3(BJ)": 2.25, "r²SCAN-D4": 2.77, "B2GP-PLYP-D3(BJ)": 0.94, "CCSD(T)": 2.44}], "agreement": {"margin": 0.05, "all methods": {"on_each_member's_sign": {"agree": 1, "disagree": 2, "too_close_to_tell": 1}, "on_each_pair's_order": {"agree": 4, "disagree": 2}}, "PBE0-D3(BJ) against ωB97M-V": {"on_each_member's_sign": {"agree": 3, "disagree": 0, "too_close_to_tell": 1}, "on_each_pair's_order": {"agree": 6, "disagree": 0}, "mean_difference": 0.112, "mean_absolute_difference_as_percent_of_the_mean_size": 10.8, "mean_absolute_difference_in_changes_between_members_as_percent_of_their_mean_size": 2.4}, "r²SCAN-D4 against ωB97M-V": {"on_each_member's_sign": {"agree": 2, "disagree": 2}, "on_each_pair's_order": {"agree": 6, "disagree": 0}, "mean_difference": 0.635, "mean_absolute_difference_as_percent_of_the_mean_size": 60.8, "mean_absolute_difference_in_changes_between_members_as_percent_of_their_mean_size": 0.4}, "B2GP-PLYP-D3(BJ) against ωB97M-V": {"on_each_member's_sign": {"agree": 2, "disagree": 1, "too_close_to_tell": 1}, "on_each_pair's_order": {"agree": 4, "disagree": 2}, "mean_difference": -0.808, "mean_absolute_difference_as_percent_of_the_mean_size": 113.2, "mean_absolute_difference_in_changes_between_members_as_percent_of_their_mean_size": 72.0}, "CCSD(T) against ωB97M-V": {"on_each_member's_sign": {"agree": 3, "disagree": 1}, "on_each_pair's_order": {"agree": 6, "disagree": 0}, "mean_difference": 0.277, "mean_absolute_difference_as_percent_of_the_mean_size": 26.6, "mean_absolute_difference_in_changes_between_members_as_percent_of_their_mean_size": 2.0}}}, {"quantity": "the threshold at 0 K of dissociative ionisation, in eV", "methods_and_checks": ["A threshold is the least energy that an electron has to bring for the parts at rest, with no barrier or resonance calculated, and a negative one means that the step gives out energy. Single points in PySCF, in a triple-zeta basis with diffuse functions (quadruple zeta for CCSD(T)), on ωB97X-D3(BJ) structures, with a shared spin–orbit shift and, unless the value is vertical, zero-point energy. A member may never have been made. Each ion has the lowest form that any start reached. Other isomers weren't searched for, and may lie lower. The check that follows covers only the members that are marked as within it. On 16 measured thresholds of dissociative ionisation (of halomethanes, three hydrides and three carbonyls), ωB97M-V is off by a mean of 0.25 eV (2.1%), which passes the limit of 3% that was set beforehand, as do its trends."], "members": [{"member": "e⁻ + CrO2F → CrO2⁺ + F + 2 e⁻ (X = F)", "note": "The double hybrid lies 2.61 eV outside the other functionals' range for this value. Either side may be wrong, as where one determinant describes a species badly. In the reference determinant of CCSD(T), CrO2F is a mixture of spins (⟨S²⟩ is 1.22, against 0.75 for a pure doublet), which makes CCSD(T) and B2GP-PLYP-D3(BJ) less sure.", "ωB97M-V": 14.65, "PBE0-D3(BJ)": 14.63, "r²SCAN-D4": 14.88, "B2GP-PLYP-D3(BJ)": 12.02, "CCSD(T)": 14.41}, {"member": "e⁻ + CrO2Cl → CrO2⁺ + Cl + 2 e⁻ (X = Cl)", "note": "The double hybrid lies 2.58 eV outside the other functionals' range for this value. Either side may be wrong, as where one determinant describes a species badly. In the reference determinant of CCSD(T), CrO2Cl is a mixture of spins (⟨S²⟩ is 1.23, against 0.75 for a pure doublet), which makes CCSD(T) and B2GP-PLYP-D3(BJ) less sure.", "ωB97M-V": 13.34, "PBE0-D3(BJ)": 13.42, "r²SCAN-D4": 13.58, "B2GP-PLYP-D3(BJ)": 10.76, "CCSD(T)": 13.07}, {"member": "e⁻ + CrO2Br → CrO2⁺ + Br + 2 e⁻ (X = Br)", "note": "In the reference determinant of CCSD(T), CrO2Br is a mixture of spins (⟨S²⟩ is 1.23, against 0.75 for a pure doublet), which makes CCSD(T) and B2GP-PLYP-D3(BJ) less sure.", "ωB97M-V": 12.63, "PBE0-D3(BJ)": 12.83, "r²SCAN-D4": 13.0, "B2GP-PLYP-D3(BJ)": 12.19, "CCSD(T)": 12.45}, {"member": "e⁻ + CrO2(OH) → CrO2⁺ + OH + 2 e⁻ (X = OH, hydroxo)", "note": "The double hybrid lies 2.35 eV outside the other functionals' range for this value. Either side may be wrong, as where one determinant describes a species badly. In the reference determinant of CCSD(T), CrO2(OH) is a mixture of spins (⟨S²⟩ is 1.05, against 0.75 for a pure doublet), which makes CCSD(T) and B2GP-PLYP-D3(BJ) less sure.", "ωB97M-V": 13.71, "PBE0-D3(BJ)": 13.72, "r²SCAN-D4": 13.88, "B2GP-PLYP-D3(BJ)": 11.36, "CCSD(T)": 13.6}], "agreement": {"margin": 0.05, "all methods": {"on_each_member's_sign": {"agree": 4, "disagree": 0}, "on_each_pair's_order": {"agree": 3, "disagree": 3}}, "PBE0-D3(BJ) against ωB97M-V": {"on_each_member's_sign": {"agree": 4, "disagree": 0}, "on_each_pair's_order": {"agree": 6, "disagree": 0}, "mean_difference": 0.0675, "mean_absolute_difference_as_percent_of_the_mean_size": 0.6, "mean_absolute_difference_in_changes_between_members_as_percent_of_their_mean_size": 11.4}, "r²SCAN-D4 against ωB97M-V": {"on_each_member's_sign": {"agree": 4, "disagree": 0}, "on_each_pair's_order": {"agree": 6, "disagree": 0}, "mean_difference": 0.252, "mean_absolute_difference_as_percent_of_the_mean_size": 1.9, "mean_absolute_difference_in_changes_between_members_as_percent_of_their_mean_size": 9.5}, "B2GP-PLYP-D3(BJ) against ωB97M-V": {"on_each_member's_sign": {"agree": 4, "disagree": 0}, "on_each_pair's_order": {"agree": 3, "disagree": 3}, "mean_difference": -2.0, "mean_absolute_difference_as_percent_of_the_mean_size": 14.7, "mean_absolute_difference_in_changes_between_members_as_percent_of_their_mean_size": 105.8}, "CCSD(T) against ωB97M-V": {"on_each_member's_sign": {"agree": 4, "disagree": 0}, "on_each_pair's_order": {"agree": 6, "disagree": 0}, "mean_difference": -0.2, "mean_absolute_difference_as_percent_of_the_mean_size": 1.5, "mean_absolute_difference_in_changes_between_members_as_percent_of_their_mean_size": 8.4}}}, {"quantity": "the threshold at 0 K of dissociative attachment, with the electron on what remains, in eV", "methods_and_checks": ["A threshold is the least energy that an electron has to bring for the parts at rest, with no barrier or resonance calculated, and a negative one means that the step gives out energy. Single points in PySCF, in a triple-zeta basis with diffuse functions (quadruple zeta for CCSD(T)), on ωB97X-D3(BJ) structures, with a shared spin–orbit shift and, unless the value is vertical, zero-point energy. A member may never have been made. Each ion has the lowest form that any start reached. Other isomers weren't searched for, and may lie lower. Thresholds of attachment aren't checked against measurements."], "members": [{"member": "e⁻ + CrO2F → CrO2⁻ + F (X = F)", "note": "CCSD(T) is unsure, since its triples move it by 0.72 eV for this value. The double hybrid lies 1.08 eV outside the other functionals' range for this value. Either side may be wrong, as where one determinant describes a species badly. Its own record has more doubts.", "ωB97M-V": 2.29, "PBE0-D3(BJ)": 2.23, "r²SCAN-D4": 2.86, "B2GP-PLYP-D3(BJ)": 1.15, "CCSD(T)": 2.6}, {"member": "e⁻ + CrO2Cl → CrO2⁻ + Cl (X = Cl)", "note": "CCSD(T) is unsure, since its triples move it by 0.72 eV for this value. The double hybrid lies 1.08 eV outside the other functionals' range for this value. Either side may be wrong, as where one determinant describes a species badly. Its own record has more doubts.", "ωB97M-V": 0.97, "PBE0-D3(BJ)": 1.02, "r²SCAN-D4": 1.57, "B2GP-PLYP-D3(BJ)": -0.11, "CCSD(T)": 1.25}, {"member": "e⁻ + CrO2Br → CrO2⁻ + Br (X = Br)", "note": "ωB97M-V is 0.36 eV from CCSD(T) for this value, so the main value is unsure. CCSD(T) is unsure, since its triples move it by 0.72 eV for this value. Its own record has more doubts.", "ωB97M-V": 0.27, "PBE0-D3(BJ)": 0.42, "r²SCAN-D4": 0.98, "B2GP-PLYP-D3(BJ)": 1.32, "CCSD(T)": 0.63}, {"member": "e⁻ + CrO2(OH) → CrO2⁻ + OH (X = OH, hydroxo)", "note": "ωB97M-V is 0.43 eV from CCSD(T) for this value, so the main value is unsure. CCSD(T) is unsure, since its triples move it by 0.87 eV for this value. Its own record has more doubts.", "ωB97M-V": 1.35, "PBE0-D3(BJ)": 1.32, "r²SCAN-D4": 1.87, "B2GP-PLYP-D3(BJ)": 0.49, "CCSD(T)": 1.79}], "agreement": {"margin": 0.05, "all methods": {"on_each_member's_sign": {"agree": 3, "disagree": 1}, "on_each_pair's_order": {"agree": 3, "disagree": 3}}, "PBE0-D3(BJ) against ωB97M-V": {"on_each_member's_sign": {"agree": 4, "disagree": 0}, "on_each_pair's_order": {"agree": 6, "disagree": 0}, "mean_difference": 0.0275, "mean_absolute_difference_as_percent_of_the_mean_size": 5.9, "mean_absolute_difference_in_changes_between_members_as_percent_of_their_mean_size": 11.0}, "r²SCAN-D4 against ωB97M-V": {"on_each_member's_sign": {"agree": 4, "disagree": 0}, "on_each_pair's_order": {"agree": 6, "disagree": 0}, "mean_difference": 0.6, "mean_absolute_difference_as_percent_of_the_mean_size": 49.2, "mean_absolute_difference_in_changes_between_members_as_percent_of_their_mean_size": 9.3}, "B2GP-PLYP-D3(BJ) against ωB97M-V": {"on_each_member's_sign": {"agree": 3, "disagree": 1}, "on_each_pair's_order": {"agree": 3, "disagree": 3}, "mean_difference": -0.508, "mean_absolute_difference_as_percent_of_the_mean_size": 84.6, "mean_absolute_difference_in_changes_between_members_as_percent_of_their_mean_size": 105.4}, "CCSD(T) against ωB97M-V": {"on_each_member's_sign": {"agree": 4, "disagree": 0}, "on_each_pair's_order": {"agree": 6, "disagree": 0}, "mean_difference": 0.348, "mean_absolute_difference_as_percent_of_the_mean_size": 28.5, "mean_absolute_difference_in_changes_between_members_as_percent_of_their_mean_size": 8.2}}}]}